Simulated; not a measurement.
{"formula": "EuWO4", "space_group": "I4_1/a", "property": "the electronic and static permittivities, Born charges and optical vibrations at Γ", "method": {"name": "the dielectric response, starting from the crystal as relaxed in r²SCANh", "program": "our DFT code", "run_in": "PBEsol+U", "as_run": ["A magnet's response isn't set up here in r²SCANh, and r²SCAN gave no gap of 0.3 eV or more, so the crystal was relaxed again in PBEsol+U, with a U of 8.8 eV on Eu and 6.2 eV on W. Its cell is then 0.3% larger, and its gap on the k-mesh is 3.40 eV."], "in_general": "Perturbation theory gives the electronic permittivity and, except in most magnets, the Born charges. Where it can't take the ground state's functional, another stands in. Harmonic vibrations give the ions' part. Against measurements, r²SCAN's electronic permittivity was typically 5% off (HSE06's 2%), at worst 31% high or 66% low, and the top frequency 3%. Across 120 crystals, r²SCAN's static permittivity was typically 4% off below 20, and 21% above. Our DFT code gives the electrons' response and force constants. A repeat uses VASP. Our own scripts take slopes where runs give only forces or Berry phases, impose symmetry and sum rules, find the modes, and apply Gonze and Lee's formulas.", "caveats": ["In our tests on other crystals, without a U, PBEsol's electronic permittivity was typically 10% above measurement, and more at narrow gaps."]}, "notes": ["Our DFT code calculated the response to a field and the vibrations at Γ by perturbation theory in PBEsol+U, for the relaxed crystal, in its magnetic order."], "structure": {"origin_choice": 2, "cell": {"a": 5.4, "c": 11.842}, "sites": [["Eu", "4a", 0, 0.25, 0.125], ["W", "4b", 0, 0.25, 0.625], ["O", "16f", 0.1429, 0.0139, 0.7078]], "relaxed_in": "r²SCANh", "starting_structure": "a calculated one from the Open Quantum Materials Database"}, "values": {"electronic_permittivity": 3.97, "static_permittivity": 10.2, "refractive_index": 1.992, "birefringence": 0.001, "lowest_optical_vibration_at_Γ_in_cm⁻¹": 66, "highest_vibration_at_Γ_without_the_longitudinal_shift_in_cm⁻¹": 908, "highest_vibration_at_Γ_with_the_longitudinal_shift_in_cm⁻¹": 908}, "notes_on_the_results": {"notes": ["A magnet's response isn't set up here in r²SCANh, and r²SCAN gave no gap of 0.3 eV or more, so the crystal was relaxed again in PBEsol+U, with a U of 8.8 eV on Eu and 6.2 eV on W. Its cell is then 0.3% larger, and its gap on the k-mesh is 3.40 eV. In our tests on other crystals, without a U, PBEsol's electronic permittivity was typically 10% above measurement, and more at narrow gaps.", "Electronic permittivity ε∞, with the ions held: 3.97 in the plane of a and b and 3.96 along c, with a mean of 3.97. Well below the gap and above the vibrations, the mean gives a refractive index of 1.992, and the birefringence is 0.001, with the lower index for a field along c.", "Born charges in e, as means over directions: Eu +2.94, W +4.58, O −1.88 (principal values −3.32, −1.25 and −1.07).", "Static permittivity, with the ions free and the cell held: 10.8 in the plane of a and b and 9.03 along c, with a mean of 10.2. Of the 6.24 that the ions add to the mean, 3.23 comes from the vibration at 118 cm⁻¹ (kinetic energy 49% Eu, 34% O and 16% W), 0.76 from that at 230 cm⁻¹ (91% O) and 0.65 from that at 785 cm⁻¹ (88% O and 12% W). The lowest vibration that adds 0.1 or more is at 117 cm⁻¹ (60% Eu and 35% W), and adds 0.54. The polar vibrations' mean frequency, weighted by what each adds and taken over inverse squares, is 145 cm⁻¹.", "Optical vibrations at Γ, without the longitudinal shift, run from 66 to 908 cm⁻¹, and number 33. The lowest one's kinetic energy is 74% W, 13% Eu and 13% O, and the highest one's 100% O. With the field that a long polar wave brings, the polar vibrations reach 881 cm⁻¹ at most, so the highest frequency is still the 908 of one that isn't polar."]}, "run_times": {"this_calculation": ["Our DFT code, r²SCAN single point, 2 runs (12 atoms, spin-polarised): 21 s (75 k-points) and 55 s (245 k-points) on 4 vCPUs (AMD EPYC).", "Our DFT code, r²SCAN single point (12 atoms, 256 k-points, spin-polarised): 12 s on 16 vCPUs (AMD EPYC).", "Our DFT code, r²SCAN relaxation (12 atoms, 128 k-points, spin-polarised, 6 steps): 33 s on 16 vCPUs (AMD EPYC).", "Our DFT code, r²SCAN+U single point, 2 runs (12 atoms, spin-polarised): 33 s (75 k-points) and 72 s (245 k-points) on 4 vCPUs (AMD EPYC).", "Our DFT code, r²SCAN+U single point (12 atoms, 256 k-points, spin-polarised): 15 s on 16 vCPUs (AMD EPYC).", "Our DFT code, r²SCAN+U relaxation (12 atoms, 128 k-points, spin-polarised, 6 steps): 32 s on 16 vCPUs (AMD EPYC).", "Our DFT code, PBEsol+U single point, 2 runs (12 atoms, spin-polarised): 20 s (75 k-points) and 47 s (245 k-points) on 4 vCPUs (Intel Xeon).", "Our DFT code, PBEsol+U relaxation (12 atoms, 75 k-points, spin-polarised, 6 steps): 78 s on 4 vCPUs (Intel Xeon).", "Our DFT code, PBEsol+U single point with band energies (12 atoms, 245 k-points, bands at 50 k-points, spin-polarised): 9 s on 16 vCPUs (AMD EPYC).", "Our DFT code, PBEsol+U single point with band energies (12 atoms, 245 k-points, bands at 8 k-points, spin-polarised): 37 s on 4 vCPUs (Intel Xeon).", "Our DFT code, PBEsol+U DFPT Γ-point phonons, permittivity and Born charges with their ground state (12 atoms, 75 k-points, spin-polarised): 2.7 min on 16 vCPUs (Intel Xeon).", "Together these used 95 vCPU-minutes."]}}